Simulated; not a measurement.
{"formula": "PbSO4", "space_group": "Pnma", "property": "the electronic and static permittivities, Born charges and optical vibrations at Γ", "method": {"name": "the dielectric response, starting from the crystal as relaxed in PBEsol", "program": "our DFT code", "run_in": "PBEsol", "as_run": ["Our DFT code calculated the response to a field and the vibrations at Γ by perturbation theory in PBEsol, for the relaxed crystal."], "by_quantity": ["birefringence: PBEsol, of the electrons alone, at long wavelengths; in size", "refractive index: PBEsol, of the electrons alone, at long wavelengths"], "in_general": "Perturbation theory gives the electronic permittivity and, except in most magnets, the Born charges. Where it can't take the ground state's functional, another stands in. Harmonic vibrations give the ions' part. Against measurements, r²SCAN's electronic permittivity was typically 5% off (HSE06's 2%), at worst 31% high or 66% low, and the top frequency 3%. Across 120 crystals, r²SCAN's static permittivity was typically 4% off below 20, and 21% above. Our DFT code gives the electrons' response and force constants. A repeat uses VASP. Our own scripts take slopes where runs give only forces or Berry phases, impose symmetry and sum rules, find the modes, and apply Gonze and Lee's formulas."}, "notes": ["Our DFT code calculated the response to a field and the vibrations at Γ by perturbation theory in PBEsol, for the relaxed crystal."], "caution": "Some of these results are doubtful; see the notes after them.", "structure": {"cell": {"a": 8.426, "b": 5.395, "c": 6.962}, "sites": [["Pb", "4c", 0.191, 0.25, 0.1686], ["S", "4c", 0.0643, 0.25, 0.6825], ["O", "4c", 0.1962, 0.25, 0.5399], ["O", "4c", 0.4063, 0.25, 0.9075], ["O", "8d", 0.0812, 0.0243, 0.8076]], "relaxed_in": "PBEsol", "starting_structure": "a measured one from the Crystallography Open Database"}, "values": {"electronic_permittivity": 3.83, "static_permittivity": null, "refractive_index": 1.956, "birefringence": 0.022, "lowest_optical_vibration_at_Γ_in_cm⁻¹": -34, "highest_vibration_at_Γ_without_the_longitudinal_shift_in_cm⁻¹": 1184, "highest_vibration_at_Γ_with_the_longitudinal_shift_in_cm⁻¹": 1196}, "notes_on_the_results": {"notes": ["Electronic permittivity ε∞, with the ions held: 3.88 along a, 3.80 along b and 3.80 along c, with a mean of 3.83. Well below the gap and above the vibrations, the mean gives a refractive index of 1.956, and the birefringence is 0.022.", "Born charges in e, as means over directions: Pb +3.55 (principal values +3.24, +3.37 and +4.03), S +3.84 (principal values +3.61, +3.64 and +4.27), O1 −1.79 (principal values −2.81, −1.40 and −1.16), O2 −1.69 (principal values −2.96, −1.13 and −0.98), O3 −1.95 (principal values −2.77, −1.67 and −1.42).", "The static permittivity is too unsure to count as a result. A vibration at Γ is imaginary, at 34i cm⁻¹, so in PBEsol the crystal would distort, unless zero-point motion or heat holds it. The ions' response holds only at a minimum. Moving the atoms along the vibration at 34i cm⁻¹ would lower the space group to P2_1/c. From the electrons and the real vibrations alone, the static permittivity would be 36.2 along a, 10.8 along b and 28.2 along c, with a mean of 25.1.", "Optical vibrations at Γ, without the longitudinal shift, run from 34i to 1184 cm⁻¹, and number 69. Other imaginary ones lie at 21i cm⁻¹. The lowest one's kinetic energy is 72% Pb and 28% O, and the highest one's 56% O and 44% S. With the field that a long polar wave brings, the highest frequency in any direction is 1196 cm⁻¹.", "By site, the lowest vibration's kinetic energy is 72% Pb, 14% O2 and 10% O3."], "on_the_method": {"caveats": ["The static permittivity is too unsure to count as a result. A vibration at Γ is imaginary, at 34i cm⁻¹, so in PBEsol the crystal would distort, unless zero-point motion or heat holds it.", "Other imaginary ones lie at 21i cm⁻¹."]}}, "run_times": {"this_calculation": ["Our DFT code, PBEsol DFPT Γ-point phonons, permittivity and Born charges with their ground state (24 atoms, 36 k-points, 144-point k-mesh for the field's response in a reduced basis): 3.3 min on 16 vCPUs (AMD EPYC)."]}}